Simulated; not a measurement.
{"formula": "Y2Ru4IrB4", "space_group": "Fmmm", "property": "surface energy and work function", "of": {"face": "(0 1 0)", "terminations": ["2 B, with 4 Ru at 0.81 Å beneath it as cut", "Y2Ir, with 2 B at 1.57 Å beneath it as cut"]}, "method": {"name": "r²SCAN on a slab", "program": "dft", "known_error": "In our r²SCAN tests, work functions were 0.2 eV too low on average and up to 0.7 (37 faces of 16 crystals), and five elements' mean surface energies within 21% of measurement; compounds' are untested."}, "notes": ["The surface stress is rough: in our test on one face of a metal, it went from 0.8 to 1.9 N/m with the mesh and the thickness.", "The cut breaks 25.3 Y–B (3.06 to 3.18 Å), 25.3 Y–Ru (3.02 to 3.18 Å), 6.3 Ir–B (2.18 Å) and 6.3 Ru–Ir (2.74 Å) bonds per nm², for the two new faces together.", "The slab's two sides differ, so its energy and stress are their means, and any pair of numbers is in the order of the terminations.", "The slab is bare and stoichiometric. A learned potential (PET-OMat) chose its cut and starting positions, from which r²SCAN relaxed it, with its middle held. A reconstruction may have been missed, and no other thickness was tried.", "The values leave out spin–orbit coupling."], "structure": {"cell": {"a": 5.492, "b": 9.496, "c": 11.534}, "sites": [["Y", "8i", 0, 0, 0.3599], ["Ru", "8e", 0.25, 0.25, 0], ["Ru", "8f", 0.25, 0.25, 0.25], ["Ir", "4a", 0, 0, 0], ["B", "16m", 0, 0.1651, 0.1316]], "relaxed_in": "r²SCAN", "starting_structure": "a calculated one from the Open Quantum Materials Database", "slab": {"atoms": 33, "thickness_A": 14.2, "surface_cell": {"a": 5.49, "b": 6.39, "gamma": 64.5}}}, "values": {"mean_surface_energy_J_per_m2": 2.02, "work_function_eV": [5.35, 3.92], "mean_tensile_surface_stress_averaged_over_directions_N_per_m": 0.8, "outer_atoms_move_out_from_slab_middle_A": [{"B": -0.28}, {"Y": -0.24, "Ir": 0.02}]}, "ground_state": {"method": "r²SCAN", "program": "dft", "energy_above_hull_meV_per_atom": 13, "magnetic_order": "none"}, "notes_on_the_results": {"notes": ["Another cut of this face gives 1.99 J/m²."]}, "run_times": {"this_property": ["The learned potential PET-OMat, first guess at the structure, which DFT may not use (11 atoms): 7 s on 4 vCPUs (Intel Xeon).", "The learned potential PET-OMat, screening and relaxations of candidate slabs, 3 runs (at most 112 atoms): from 50 s (1 face) to 5.2 min (14 faces) on 16 vCPUs, summing to 7.2 min.", "r²SCAN relaxation in a fixed cell, 5 runs (cell with vacuum): from 18 s (22 atoms, 49 k-points, 5 steps) to 3.5 min (33 atoms, 42 k-points, 8 steps) on 16 vCPUs, summing to 8.4 min.", "r²SCAN single point, 10 runs: from 29 s (11 atoms, 1,400 k-points) to 2.1 min (33 atoms, 90 k-points, cell with vacuum) on 16 vCPUs, summing to 11 min.", "Together these used 7.0 vCPU-hours.", "These runs were for 5 cuts of its faces together."]}}